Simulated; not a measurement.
{"formula": "ZrTi3Cu2", "space_group": "P4mm", "property": "optical response and colour of a metal", "method": {"name": "r²SCAN", "program": "dft", "known_error": "In our tests on 21 metals, its reflectance near 633 nm missed the measured one by 4 percentage points in the median, but by 19 to 28 in copper, TiN and AuAl₂, and in an earlier test by 38 in VN."}, "notes": ["The spectrum is that of independent particles, without local fields or spin–orbit coupling. The free electrons' damping isn't calculated, but taken as 0.1 eV. The transitions between bands are smeared by 0.1 eV, and their lifetimes, which would smooth peaks and dips, are left out.", "A reflectance is a flat surface's at normal incidence, and the colour is that of its mirror reflection in daylight. They and ε are means over polarisations. The film is free-standing and has that mean ε, and the sunlight is AM1.5G. The sphere is far smaller than the wavelength, and a value for a range is a mean over photon energy.", "r²SCAN puts the filled d bands of Cu too high, so any transitions from them begin too low, in a true metal by some tenths of an eV.", "The lowest plasmon is taken as the first energy at which ε₁ rises through zero with an ε₂ under 2, or under 5 if that zero is sharp. The strongest peak of energy loss can lie far higher. Over 8 eV ε₁ often grazes zero, so the plasmon can be many eV wide, and another zero could have counted. Its energy hasn't been tested against measurement."], "values": {"unscreened_plasma_energy_of_free_electrons_eV": 3.04, "least_unscreened_plasma_energy_over_polarisations_eV": 2.29, "polarisation_of_plasmon_and_onset": "across c", "lowest_plasmon_eV": 15.62, "interband_onset_eV": null, "reflectance_percent": {"450 nm": 59, "550 nm": 64, "633 nm": 61, "650 nm": 60}, "permittivity_at_633_nm": {"ε1": -0.24, "ε2": 30}, "interband_ε2": {"0.5 eV": 66, "0.75 eV": 53, "1 eV": 42, "1.25 eV": 36, "1.5 eV": 31, "2 eV": 29, "3 eV": 11, "5 eV": 8.4}, "plasmonic_quality_−ε1/ε2_at_633_nm": 0.01, "colour_CIELAB": {"L*": 83, "a*": -4, "b*": 3, "C*": 5}, "sunlight_absorbed_by_an_opaque_piece_percent": 39, "daylight_through_a_10_nm_film_percent": 16, "width_of_hyperbolic_range_eV": 0.0, "absorption_of_a_small_sphere_in_water_um2_per_um3": {"400 to 700 nm": 15, "700 to 1350 nm": 4.0}, "mean_interband_ε2_from_800_to_2500_nm": 44}, "structure": {"cell": {"a": 3.01, "c": 10.715}, "sites": [["Zr", "1a", 0, 0, 0], ["Ti", "1a", 0, 0, 0.3302], ["Ti", "1b", 0.5, 0.5, 0.4993], ["Ti", "1b", 0.5, 0.5, 0.805], ["Cu", "1a", 0, 0, 0.6527], ["Cu", "1b", 0.5, 0.5, 0.1859]], "relaxed_in": "r²SCAN", "starting_structure": "a calculated one from the Open Quantum Materials Database"}, "ground_state": {"method": "r²SCAN", "program": "dft", "energy_above_hull_meV_per_atom": 16, "magnetic_order": "none"}, "notes_on_the_results": {"notes": ["The free electrons' plasma energy is 3.04 eV (3.4 across c and 2.3 along c). The plasmon is given for light polarised across c, where the crystal conducts best. That polarisation's ε₁ first rises through zero at 0.60 eV, but with an ε₂ of 51 that is too damped to count as a plasmon. The lowest zero that is sharp, or has little loss, is the plasmon at 15.62 eV.", "Up to 8 eV, the mean ε₂ of the transitions between bands has a local peak of 13 at 4.0 eV. For light polarised across c, the ε₂ of the transitions between bands is already over 1 at 0.3 eV, the lowest energy that is looked at, so no onset is given. A clear window, in which it stays under 1 just above the plasmon, is looked for only where the plasmon lies under 5 eV.", "At 633 nm, by axis, ε is 3.9 + 32i across c and −8.5 + 26i along c. Depending on the polarisation, it reflects 59% across c and 64% along c, a contrast of 5 points.", "Between 0.5 and 5 eV, a small sphere of it in water absorbs with its most prominent peak at 3.25 eV, where its cross-section for each volume is 33 μm² per μm³ and ε is −0.32 + 8.5i for the polarisation that absorbs most. By 5 eV that cross-section has risen further, to 64. The sphere's plasmon needs ε₁ near −3.5 and a small ε₂.", "From 0.63 eV to 2.10 eV, ε₁ is negative for one polarisation and positive for another, and that is the widest of several such stretches. But to count as hyperbolic it has to be larger in size than ε₂ in both, and no such range is 0.05 eV wide. Within that stretch it comes nearest at 1.48 eV, where ε is 7.4 + 30i across c and −8.1 + 34i along c."]}, "run_times": {"this_property": ["r²SCAN single point with independent-particle optics (6 atoms, 588 k-points, 147-point k-mesh for the optics, 94 bands, k·p interpolation between the k-points): 47 s on 4 vCPUs (AMD EPYC)."]}}